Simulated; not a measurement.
{"formula": "Pb", "space_group": "Fm-3m", "property": "the elastic constants, and the bulk, shear and Young's moduli", "method": {"name": "small strains, starting from the crystal as relaxed in optB86b-vdW", "program": "VASP 6.6.1", "run_in": "optB86b-vdW", "as_run": ["VASP strained the relaxed crystal, in optB86b-vdW."], "in_general": "The cell is strained slightly along each independent direction, its atoms are relaxed, and the elastic constants are read from the stresses, in the ground state's own method and magnetic order. The moduli are Hill's means for a dense polycrystal at 0 K. They say how a perfect crystal gives at first, and nothing of when it yields or breaks. Our DFT code, VASP or ABINIT gives the forces and stresses, and our own scripts fit the constants to them. Outside our DFT code they also relax the atoms, and they correct VASP's stress for its cutoff."}, "notes": ["VASP strained the relaxed crystal, in optB86b-vdW."], "caution": "Some of these results are doubtful; see the notes after them.", "structure": {"cell": {"a": 4.979}, "sites": [["Pb", "4a", 0, 0, 0]], "relaxed_in": "optB86b-vdW", "starting_structure": "a measured one from the Crystallography Open Database"}, "values": {"bulk_modulus_in_GPa": 45, "shear_modulus_in_GPa": 12, "Young's_modulus_in_GPa": 34}, "notes_on_the_results": {"notes": ["Elastic constants in GPa (atoms relaxed under strains of about 2%): C₁₁ = 52.9, C₁₂ = 40.6, C₄₄ = 19.6.", "A polycrystal, by Hill's mean: bulk modulus 44.7 GPa, shear modulus 12.3 GPa, Young's modulus 33.9 GPa, Poisson's ratio 0.37. The crystal is so anisotropic that the mean is only a rough guide, since Reuss's and Voigt's bounds put the shear modulus between 10.4 and 14.2 GPa."]}, "run_times": {"this_calculation": ["The learned potential PET-OMat, finite-difference Hessian to precondition DFT's relaxation, 2 runs (1 atom): 1 s each on 4 vCPUs (AMD EPYC).", "VASP, optB86b-vdW relaxation in a fixed cell for the elastic constants, 2 runs (1 atom, 23×23×23 k-mesh, 1 step): 77 to 90 s each on 16 vCPUs (AMD EPYC).", "Together these used 45 vCPU-minutes."]}}